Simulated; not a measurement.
{"formula": "SrVNiAs2", "space_group": "I-4m2", "property": "magnetic ground state among collinear orders", "method": {"name": "r²SCAN", "program": "dft", "known_error": "On metals of V to Ni other than oxides and halides in our tests, it told rightly whether a magnet has a net moment or is an antiferromagnet in 82 of 96, made strong magnets' net moments 14% too large on average, and gave moments to 13 of 22 that have no magnetic order. Its competing phases and elements may have used any of our builds. Put on one zero, their energies agreed within 0.13 meV per atom in nine of ten, but about one magnetic run in fifty ended in another state."}, "notes": ["The moments are spins alone, and a site's is that within a sphere whose radius is about 0.4 of its atom's shortest bond.", "Plain r²SCAN's moments in the antiferromagnetic metals that we tested were about right where the measured ones are large, but 1 to 2 μB too high where those are about 2 μB or less. Plain r²SCAN also gives moments, small or large, to many metals that have no magnetic order."], "caution": "Some of these results are doubtful; see the notes after them.", "structure": {"cell": {"a": 3.971, "c": 12.534}, "sites": [["Sr", "2a", 0, 0, 0], ["V", "2c", 0, 0.5, 0.25], ["Ni", "2d", 0, 0.5, 0.75], ["As", "4e", 0, 0, 0.3593]], "relaxed_in": "r²SCAN", "starting_structure": "a calculated one from the Alexandria database"}, "values": {"magnetic_order": "antiferromagnetic", "kind_of_order_is_decided_in_this_method": true, "net_moment_μB_per_formula_unit": 0.0, "site_moments_μB": {"V": [1.51, -1.51], "Ni": [0.23, -0.23], "As": [0.07, -0.07]}, "list_of_orders": [{"order": "the ground state's order (spins opposed in none of the V–V pairs at 3.97 Å and all at 6.87 Å)", "energy_meV_per_magnetic_atom": -5.0}, {"order": "spins opposed in none of the V–V pairs at 3.97 Å and half at 6.87 Å", "energy_meV_per_magnetic_atom": -3.2}, {"order": "parallel spins on V with Ni opposed", "energy_meV_per_magnetic_atom": 0}, {"order": "spins opposed in 1/4 of the V–V pairs at 3.97 Å and 3/4 at 6.87 Å", "energy_meV_per_magnetic_atom": 59}, {"order": "spins opposed in all of the V–V pairs at 3.97 Å and half at 6.87 Å (0.5 μB on V)", "energy_meV_per_magnetic_atom": 223}]}, "ground_state": {"method": "r²SCAN", "program": "dft", "energy_above_hull_meV_per_atom": 0}, "notes_on_the_results": {"notes": ["By their coarse meshes of k-points, the list's energies can be several meV off.", "Spins are parallel out to 5.62 Å, and opposed in all of the V–V pairs at 6.87 Å and in none at 7.94 Å. The spins form alternating (001) layers, 6.3 Å apart.", "This is the lowest state found from seven collinear starts. The list's distances and energies, per V, are from rougher runs with fewer k-points, on the structure relaxed from parallel spins. With the full k-points, and relaxed only where that promised a gain, this state lies 7.3 meV per V below the state whose large V spins are parallel. Relaxing this order promised next to no gain, so its structure is the one to which the parallel start relaxed. The list leaves out further states, from +139 up."]}}